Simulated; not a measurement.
{"material": "amorphous Al₀.₉Nb₀.₁O₁.₆ on GaN", "family": "amorphous insulators on GaN and silicon carbide", "design": {"channel": "GaN", "host": "Al", "guest": "Nb", "share": 0.1, "nitrogen": 0}, "what": "one cell of amorphous Al₀.₉Nb₀.₁O₁.₆", "formula": "Al41Nb5O74", "method": "Quenched from the melt with the learned potential PET-MAD, which also gave the vibrations, and relaxed with its cell in r²SCAN (our DFT code). The gap with vibrations is from one snapshot, so its difference from the gap at rest is noisy. A gap is at Γ. It passes over one filled level for every 20 anions, and up to as many empty ones that are spread over fewer than ten atoms. Our DFT code is version 0.2.0, and VASP is version 6.6.1, in our patched build r10. PET-MAD gives forces in two ways, as the gradient of its energy and by a quicker direct prediction, which needn't agree with it. This cell was quenched with the gradient, and the glasses in the method's own check against measurements with the direct forces. The optical permittivity is from r²SCAN in VASP.", "check_against_measurements": {"summary": "Barriers for holes were compared with 18 photoemission values from three groups, mostly of simple oxides on GaN. A change of insulator within one group's values was 0.63 eV off, against 1.03 eV for predicting no change, but among the metal oxides alone it was hardly better than predicting no change. Barriers for electrons failed the same check (1.6 eV off, no better than no change), and oxynitrides, the interface's own dipole and the other properties are unchecked.", "properties": {"barrier for holes": {"bar": "missed, with an error in a change of 0.63 eV, where 0.5 was allowed and predicting no change gives 1.03", "least_change_taken_as_resolved": "0.65 eV"}}, "failed": {"barrier for electrons": "an error in a change of 1.63 eV, against a bar of 0.50 and 1.60 for predicting no change"}}, "known_limit": "Against 12 measured cases on GaN and SiC, ten of this method's conduction edges were within about 0.8 eV, as often high as low. MgO's was about 3 eV too low, and that of an oxide of Al and Ti 1.5 eV too high. So a change in the barrier for electrons between insulators was no better than predicting none.", "caveats": ["By our own rule, a cell is partly crystallised if its cations' strongest Bragg peak is over half a perfect crystal's. Glassy ones have 0.15 to 0.4 of it, and some lie between.", "The hybrid's gaps of these glasses can miss those of real films by about 2 eV either way. Silica's is 9.9 eV against a measured 8.9 (Afanas'ev and Stesmans, 2000), and MgO's barriers on GaN are 2.3 eV for holes and 0.1 for electrons, against a measured 1.2 and 2.8 (Supardan and colleagues, 2019)."], "quench_ps": 13.8, "partly_crystallised": false, "density_g_cm3": 3.222, "optical_permittivity_zz": 2.908, "gap_ev": {"r2scan": 4.393, "hse06": 5.529, "dielectric_dependent_pbe0": 7.223, "dielectric_dependent_pbe0_with_vibrations": 7.025}, "cations": {"Al": {"anions_around": 4.463, "median_bond_angstrom": 1.796}, "Nb": {"anions_around": 5.4, "median_bond_angstrom": 1.928}}, "largest_force_left_ev_angstrom": 0.024, "structure_from_learned_potential": {"lattice_angstrom": [[11.253, 0.0, 0.0], [0.0, 11.253, 0.0], [0.0, 0.0, 11.253]], "sites_fractional": [["Al", 0.6266, 0.3772, 0.0563], ["O", 0.08, 0.2729, 0.8543], ["Al", 0.8299, 0.5963, 0.4346], ["O", 0.6474, 0.1009, 0.6398], ["O", 0.5799, 0.7012, 0.2096], ["O", 0.3521, 0.3117, 0.935], ["O", 0.8005, 0.5153, 0.3017], ["Al", 0.496, 0.7022, 0.6322], ["O", 0.8034, 0.1029, 0.3577], ["Al", 0.3113, 0.6332, 0.2182], ["O", 0.7168, 0.3349, 0.9244], ["Nb", 0.1053, 0.1669, 0.2524], ["O", 0.5382, 0.4794, 0.9606], ["O", 0.7366, 0.9296, 0.8286], ["Al", 0.7592, 0.8694, 0.3854], ["O", 0.1937, 0.4436, 0.0046], ["O", 0.7536, 0.5345, 0.7975], ["O", 0.0278, 0.8203, 0.2551], ["O", 0.1894, 0.9312, 0.9712], ["O", 0.572, 0.8597, 0.6424], ["O", 0.6847, 0.274, 0.3208], ["O", 0.8425, 0.6752, 0.1322], ["O", 0.3827, 0.7744, 0.9728], ["O", 0.5305, 0.6735, 0.7845], ["O", 0.8838, 0.3596, 0.7433], ["Al", 0.6862, 0.9942, 0.1623], ["Al", 0.5403, 0.2268, 0.6263], ["O", 0.3458, 0.5449, 0.8314], ["Al", 0.8035, 0.224, 0.2216], ["Al", 0.965, 0.7728, 0.1182], ["Al", 0.8582, 0.5061, 0.1456], ["O", 0.5861, 0.5091, 0.4078], ["Al", 0.9077, 0.4938, 0.8343], ["O", 0.1344, 0.7169, 0.6163], ["O", 0.4059, 0.0284, 0.0735], ["O", 0.2751, 0.1165, 0.8781], ["Al", 0.2495, 0.0526, 0.0547], ["Al", 0.356, 0.4678, 0.9682], ["O", 0.8118, 0.5094, 0.5548], ["O", 0.085, 0.2665, 0.6137], ["O", 0.5632, 0.1485, 0.8564], ["Al", 0.3799, 0.236, 0.4028], ["Al", 0.3153, 0.0627, 0.5907], ["O", 0.959, 0.2121, 0.2034], ["Al", 0.4334, 0.5065, 0.4491], ["O", 0.9744, 0.6563, 0.4572], ["O", 0.3434, 0.3829, 0.4453], ["O", 0.9112, 0.1116, 0.6089], ["Al", 0.0826, 0.5632, 0.5833], ["O", 0.7622, 0.8761, 0.2275], ["Al", 0.0792, 0.7107, 0.7642], ["O", 0.2164, 0.9644, 0.6717], ["O", 0.5106, 0.7437, 0.4771], ["O", 0.203, 0.7327, 0.8545], ["Al", 0.1795, 0.8718, 0.2701], ["Al", 0.0148, 0.7983, 0.4156], ["Al", 0.0848, 0.5316, 0.0736], ["Al", 0.7554, 0.4288, 0.6677], ["Al", 0.7013, 0.76, 0.1226], ["Al", 0.6255, 0.5869, 0.8704], ["O", 0.9403, 0.5082, 0.9864], ["O", 0.8988, 0.9003, 0.4538], ["Al", 0.4722, 0.903, 0.9967], ["Al", 0.4021, 0.2028, 0.8244], ["Al", 0.1937, 0.3426, 0.522], ["O", 0.7278, 0.7175, 0.407], ["O", 0.3719, 0.2028, 0.2553], ["O", 0.6387, 0.9617, 0.4319], ["O", 0.1826, 0.5549, 0.2276], ["O", 0.368, 0.9412, 0.5044], ["O", 0.6381, 0.3415, 0.6424], ["O", 0.4144, 0.3164, 0.7081], ["O", 0.3799, 0.5728, 0.0898], ["O", 0.9168, 0.891, 0.0199], ["O", 0.84, 0.1284, 0.8585], ["O", 0.215, 0.4644, 0.6318], ["O", 0.1696, 0.8408, 0.4277], ["O", 0.2674, 0.7814, 0.1769], ["O", 0.1932, 0.0117, 0.2048], ["Al", 0.1006, 0.4541, 0.3091], ["O", 0.5644, 0.2353, 0.069], ["Nb", 0.7048, 0.1795, 0.9417], ["Al", 0.9168, 0.0617, 0.4626], ["Al", 0.5756, 0.663, 0.361], ["O", 0.3549, 0.7606, 0.672], ["O", 0.9988, 0.463, 0.1926], ["Nb", 0.5979, 0.987, 0.7472], ["Nb", 0.9833, 0.217, 0.7271], ["O", 0.7633, 0.1162, 0.1002], ["O", 0.2705, 0.1847, 0.5057], ["O", 0.401, 0.6131, 0.3399], ["O", 0.4308, 0.1048, 0.687], ["O", 0.5808, 0.0697, 0.2469], ["O", 0.0514, 0.083, 0.3847], ["O", 0.7744, 0.3667, 0.1353], ["O", 0.4745, 0.9378, 0.8479], ["O", 0.1746, 0.1896, 0.0801], ["Al", 0.5359, 0.5909, 0.0981], ["Al", 0.3569, 0.4633, 0.6967], ["O", 0.6473, 0.664, 0.0053], ["O", 0.6175, 0.8966, 0.0603], ["Al", 0.643, 0.1273, 0.3865], ["O", 0.0859, 0.6941, 0.051], ["Al", 0.2467, 0.8308, 0.5768], ["O", 0.9676, 0.817, 0.7899], ["Al", 0.2218, 0.7786, 0.0097], ["Al", 0.6705, 0.4271, 0.3036], ["Al", 0.4747, 0.1458, 0.1602], ["Al", 0.3639, 0.7062, 0.8239], ["O", 0.5804, 0.4643, 0.1789], ["O", 0.1562, 0.3061, 0.3246], ["O", 0.5168, 0.1898, 0.4682], ["O", 0.0363, 0.0453, 0.8131], ["O", 0.0113, 0.5707, 0.7382], ["Al", 0.1932, 0.2885, 0.9586], ["Nb", 0.903, 0.9469, 0.8655], ["O", 0.0883, 0.4596, 0.4626], ["Al", 0.5164, 0.8968, 0.4991], ["Al", 0.1864, 0.0001, 0.8235], ["O", 0.4458, 0.5511, 0.5984]]}, "structure_after_r2scan": {"lattice_angstrom": [[11.271, 0.157, -0.099], [0.157, 11.254, 0.122], [-0.099, 0.122, 11.196]], "sites_fractional": [["Al", 0.6258, 0.3766, 0.0582], ["O", 0.0746, 0.2744, 0.8578], ["Al", 0.8314, 0.5936, 0.4329], ["O", 0.6465, 0.0995, 0.6436], ["O", 0.5788, 0.7001, 0.2095], ["O", 0.3524, 0.3116, 0.9345], ["O", 0.7997, 0.5146, 0.3002], ["Al", 0.4942, 0.7026, 0.6325], ["O", 0.8041, 0.0983, 0.3547], ["Al", 0.3098, 0.6293, 0.2181], ["O", 0.7132, 0.3349, 0.923], ["Nb", 0.1044, 0.165, 0.2523], ["O", 0.5377, 0.4814, 0.9613], ["O", 0.7358, 0.9337, 0.8354], ["Al", 0.7608, 0.8677, 0.389], ["O", 0.1925, 0.4435, 0.0026], ["O", 0.7517, 0.5355, 0.7945], ["O", 0.0283, 0.8163, 0.257], ["O", 0.1925, 0.9334, 0.9711], ["O", 0.57, 0.8595, 0.6446], ["O", 0.6865, 0.2737, 0.321], ["O", 0.8444, 0.676, 0.1315], ["O", 0.384, 0.7738, 0.9741], ["O", 0.5283, 0.6738, 0.7864], ["O", 0.8829, 0.3608, 0.7429], ["Al", 0.6874, 0.9929, 0.1617], ["Al", 0.5408, 0.2275, 0.6248], ["O", 0.345, 0.5464, 0.8317], ["Al", 0.8025, 0.221, 0.2207], ["Al", 0.9654, 0.7718, 0.1189], ["Al", 0.8575, 0.5054, 0.1434], ["O", 0.5881, 0.5092, 0.4105], ["Al", 0.9082, 0.4941, 0.8307], ["O", 0.1305, 0.7206, 0.6149], ["O", 0.4055, 0.0288, 0.0743], ["O", 0.2728, 0.1214, 0.8731], ["Al", 0.2485, 0.0512, 0.0581], ["Al", 0.3532, 0.4667, 0.9697], ["O", 0.8125, 0.5051, 0.5529], ["O", 0.0922, 0.2652, 0.6198], ["O", 0.5606, 0.1468, 0.8587], ["Al", 0.3786, 0.2401, 0.3989], ["Al", 0.3159, 0.0637, 0.5898], ["O", 0.9573, 0.2111, 0.2015], ["Al", 0.436, 0.5061, 0.4506], ["O", 0.9751, 0.6524, 0.4584], ["O", 0.344, 0.3864, 0.4449], ["O", 0.9133, 0.1169, 0.6052], ["Al", 0.081, 0.5642, 0.5809], ["O", 0.7623, 0.8722, 0.2301], ["Al", 0.0774, 0.7111, 0.7635], ["O", 0.2169, 0.9677, 0.67], ["O", 0.5113, 0.7462, 0.4774], ["O", 0.2025, 0.7357, 0.8534], ["Al", 0.1783, 0.8679, 0.2701], ["Al", 0.0181, 0.7947, 0.4197], ["Al", 0.0834, 0.5312, 0.0721], ["Al", 0.7522, 0.4289, 0.6667], ["Al", 0.7004, 0.7578, 0.1245], ["Al", 0.6264, 0.5856, 0.8724], ["O", 0.9388, 0.5099, 0.9839], ["O", 0.9016, 0.8975, 0.4572], ["Al", 0.4707, 0.9025, 0.9977], ["Al", 0.4013, 0.2026, 0.8236], ["Al", 0.1976, 0.3435, 0.5294], ["O", 0.7277, 0.7163, 0.4093], ["O", 0.3731, 0.2059, 0.2519], ["O", 0.6406, 0.9616, 0.4352], ["O", 0.1841, 0.551, 0.2274], ["O", 0.3675, 0.9448, 0.5026], ["O", 0.638, 0.3403, 0.642], ["O", 0.4157, 0.3173, 0.7069], ["O", 0.3776, 0.5706, 0.0899], ["O", 0.9221, 0.8963, 0.0218], ["O", 0.8398, 0.1302, 0.8553], ["O", 0.216, 0.4674, 0.6337], ["O", 0.1716, 0.8382, 0.4276], ["O", 0.2651, 0.7787, 0.1757], ["O", 0.1925, 0.0087, 0.2061], ["Al", 0.103, 0.4514, 0.3088], ["O", 0.5651, 0.236, 0.0686], ["Nb", 0.7047, 0.1798, 0.9388], ["Al", 0.9195, 0.0593, 0.4619], ["Al", 0.5747, 0.6643, 0.3627], ["O", 0.3531, 0.7609, 0.6713], ["O", 0.9995, 0.4643, 0.1921], ["Nb", 0.5936, 0.9855, 0.7488], ["Nb", 0.9843, 0.2174, 0.727], ["O", 0.764, 0.1137, 0.0991], ["O", 0.2728, 0.1895, 0.5046], ["O", 0.4014, 0.6157, 0.3414], ["O", 0.4317, 0.105, 0.6858], ["O", 0.5829, 0.0697, 0.2454], ["O", 0.054, 0.0803, 0.3869], ["O", 0.7748, 0.3676, 0.1338], ["O", 0.4697, 0.9391, 0.8484], ["O", 0.1751, 0.1892, 0.0799], ["Al", 0.5338, 0.5915, 0.0977], ["Al", 0.3584, 0.4659, 0.6984], ["O", 0.6484, 0.6604, 0.0077], ["O", 0.6173, 0.8959, 0.0609], ["Al", 0.6437, 0.1268, 0.3852], ["O", 0.0856, 0.6943, 0.0489], ["Al", 0.2442, 0.8336, 0.5771], ["O", 0.9646, 0.8184, 0.7901], ["Al", 0.2216, 0.7784, 0.0092], ["Al", 0.6717, 0.4276, 0.3063], ["Al", 0.4741, 0.1473, 0.1571], ["Al", 0.3639, 0.7069, 0.8251], ["O", 0.5783, 0.4625, 0.1809], ["O", 0.1581, 0.3026, 0.3189], ["O", 0.5178, 0.1918, 0.4657], ["O", 0.0366, 0.0456, 0.8112], ["O", 0.0109, 0.5722, 0.7362], ["Al", 0.1938, 0.2884, 0.9567], ["Nb", 0.9037, 0.9495, 0.8653], ["O", 0.0895, 0.4561, 0.4626], ["Al", 0.5165, 0.8991, 0.4983], ["Al", 0.1885, 0.0031, 0.8223], ["O", 0.4462, 0.552, 0.5995]]}, "run_times": ["r²SCAN and HSE06 on the channel's crystal in our DFT code (4 atoms): 11 s on 16 vCPUs (Intel Xeon).", "melt and quench of the insulator on the channel with PET-MAD, 10 runs (302 atoms): 1,630 to 3,047 s each on 16 vCPUs (AMD EPYC).", "r²SCAN relaxation of the stack in our DFT code, 10 runs (392 atoms): 337 to 1,024 s each on 16 vCPUs (AMD EPYC, Intel Xeon).", "melt, quench and vibrations of the glass with PET-MAD, on its energy's gradient, 6 runs (120 atoms): 4,209 to 6,207 s each on 4 vCPUs (AMD EPYC).", "r²SCAN relaxation of the glass in our DFT code, 6 runs (120 atoms): 85 to 287 s each on 16 vCPUs (AMD EPYC, Intel Xeon).", "levels of the glass in our DFT code, once with HSE06 and twice with dielectric-dependent PBE0, 6 runs (120 atoms): 135 to 245 s each on 16 vCPUs (AMD EPYC)."]}